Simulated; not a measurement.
{"series": "Core levels after adsorption of H2S and the thiols, RSH, on bare NiAl(110)", "what_changes": "the group R", "about": "These values are gathered from the members' own records, and the series may have further members that aren't given here. A pair of members is compared in the methods that have both. The methods disagree on it if two put it in opposite orders, each by more than any stated margin, and it's otherwise too close to tell if one is within that margin. Signs are counted likewise. A percentage is null where the mean size is within the margin. Agreement between methods doesn't show that they're right.", "quantities": [{"quantity": "S 2p3/2 binding energy from the Fermi level, in eV", "methods_and_checks": ["Plane-wave PAW DFT in VASP 6.6.1, as the difference of total energies with and without a core hole, corrected on a surface for the hole's periodic images. Each functional takes the same structure, which r²SCAN+rVV10 in our DFT code relaxed, mostly from a learned potential's proposal. Each element's binding energies are tied to one measured line, so the functionals' agreement on their size shows little, and it's their changes between members that test them. The runs have a frozen core, and on our test molecules r²SCAN's 2p shifts of Al, Si, P and S were on average 6 to 7% larger than all-electron PySCF's, by up to 0.6 eV, and some metals' were off by as large a share or more. A small shift whose initial- and final-state parts nearly cancel can be off by a larger one. A member with unlike atoms of an element gives the sort that its note names. Unless the quantity names an element, that atom can be of another element from one member to the next, as the one that binds comes first. Outside metals each face has its own zero, its vacuum level, so a change of binding energy between faces includes that of their potentials, and spectra wouldn't show it as it stands. Members can differ in their site and coverage, and their own records have the known errors."], "members": [{"member": "H2S", "note": "2p3/2 of S in H2S, bonded to 2 H, and to Ni of the surface; its sort is unchecked against measurements", "r²SCAN": 164.01, "RPBE": 163.95, "PBEsol": 163.94}, {"member": "MeSH", "note": "2p3/2 of S in MeSH, bonded to H and C, and to Ni of the surface; its sort is unchecked against measurements", "r²SCAN": 163.79, "RPBE": 163.76, "PBEsol": 163.76}, {"member": "EtSH", "note": "2p3/2 of S in EtSH, bonded to H and C, and to Ni of the surface; its sort is unchecked against measurements", "r²SCAN": 163.69, "RPBE": 163.67, "PBEsol": 163.67}, {"member": "BuSH", "note": "2p3/2 of S in BuSH, bonded to H and C, and to Ni of the surface; its sort is unchecked against measurements", "r²SCAN": 163.64, "RPBE": 163.63, "PBEsol": 163.62}], "agreement": {"margin": 0.1, "all methods": {"on_each_member's_sign": {"agree": 4, "disagree": 0}, "on_each_pair's_order": {"agree": 4, "disagree": 0, "too_close_to_tell": 2}}, "RPBE against r²SCAN": {"on_each_member's_sign": {"agree": 4, "disagree": 0}, "on_each_pair's_order": {"agree": 4, "disagree": 0, "too_close_to_tell": 2}, "mean_difference": -0.03, "mean_absolute_difference_as_percent_of_the_mean_size": 0.0, "mean_absolute_difference_in_changes_between_members_as_percent_of_their_mean_size": 13.2}, "PBEsol against r²SCAN": {"on_each_member's_sign": {"agree": 4, "disagree": 0}, "on_each_pair's_order": {"agree": 4, "disagree": 0, "too_close_to_tell": 2}, "mean_difference": -0.035, "mean_absolute_difference_as_percent_of_the_mean_size": 0.0, "mean_absolute_difference_in_changes_between_members_as_percent_of_their_mean_size": 13.2}}}, {"quantity": "shift of the named atom's line from the free molecule's, in eV", "methods_and_checks": ["Plane-wave PAW DFT in VASP 6.6.1, as the difference of total energies with and without a core hole, corrected on a surface for the hole's periodic images. Each functional takes the same structure, which r²SCAN+rVV10 in our DFT code relaxed, mostly from a learned potential's proposal. Each element's binding energies are tied to one measured line, so the functionals' agreement on their size shows little, and it's their changes between members that test them. The runs have a frozen core, and on our test molecules r²SCAN's 2p shifts of Al, Si, P and S were on average 6 to 7% larger than all-electron PySCF's, by up to 0.6 eV, and some metals' were off by as large a share or more. A small shift whose initial- and final-state parts nearly cancel can be off by a larger one. A member with unlike atoms of an element gives the sort that its note names. Unless the quantity names an element, that atom can be of another element from one member to the next, as the one that binds comes first. Outside metals each face has its own zero, its vacuum level, so a change of binding energy between faces includes that of their potentials, and spectra wouldn't show it as it stands. Members can differ in their site and coverage, and their own records have the known errors."], "members": [{"member": "H2S", "note": "2p3/2 of S in H2S, bonded to 2 H, and to Ni of the surface; counted from free H2S's S bonded to 2 H; its sort is unchecked against measurements", "r²SCAN": -1.36, "RPBE": -1.63, "PBEsol": -1.45}, {"member": "MeSH", "note": "2p3/2 of S in MeSH, bonded to H and C, and to Ni of the surface; counted from free MeSH's S bonded to H and C; its sort is unchecked against measurements", "r²SCAN": -0.84, "RPBE": -1.07, "PBEsol": -0.94}, {"member": "EtSH", "note": "2p3/2 of S in EtSH, bonded to H and C, and to Ni of the surface; counted from free EtSH's S bonded to H and C; its sort is unchecked against measurements", "r²SCAN": -0.66, "RPBE": -0.87, "PBEsol": -0.74}, {"member": "BuSH", "note": "2p3/2 of S in BuSH, bonded to H and C, and to Ni of the surface; counted from free BuSH's S bonded to H and C; its sort is unchecked against measurements", "r²SCAN": -0.57, "RPBE": -0.78, "PBEsol": -0.65}], "agreement": {"margin": 0.1, "all methods": {"on_each_member's_sign": {"agree": 4, "disagree": 0}, "on_each_pair's_order": {"agree": 5, "disagree": 0, "too_close_to_tell": 1}}, "RPBE against r²SCAN": {"on_each_member's_sign": {"agree": 4, "disagree": 0}, "on_each_pair's_order": {"agree": 5, "disagree": 0, "too_close_to_tell": 1}, "mean_difference": -0.23, "mean_absolute_difference_as_percent_of_the_mean_size": 26.8, "mean_absolute_difference_in_changes_between_members_as_percent_of_their_mean_size": 7.8}, "PBEsol against r²SCAN": {"on_each_member's_sign": {"agree": 4, "disagree": 0}, "on_each_pair's_order": {"agree": 5, "disagree": 0, "too_close_to_tell": 1}, "mean_difference": -0.0875, "mean_absolute_difference_as_percent_of_the_mean_size": 10.2, "mean_absolute_difference_in_changes_between_members_as_percent_of_their_mean_size": 2.7}}}, {"quantity": "shift from the substrate's own line, of a surface atom that the species has changed, in eV", "methods_and_checks": ["Plane-wave PAW DFT in VASP 6.6.1, as the difference of total energies with and without a core hole, corrected on a surface for the hole's periodic images. Each functional takes the same structure, which r²SCAN+rVV10 in our DFT code relaxed, mostly from a learned potential's proposal. Each element's binding energies are tied to one measured line, so the functionals' agreement on their size shows little, and it's their changes between members that test them. The runs have a frozen core, and on our test molecules r²SCAN's 2p shifts of Al, Si, P and S were on average 6 to 7% larger than all-electron PySCF's, by up to 0.6 eV, and some metals' were off by as large a share or more. A small shift whose initial- and final-state parts nearly cancel can be off by a larger one. A member with unlike atoms of an element gives the sort that its note names. Unless the quantity names an element, that atom can be of another element from one member to the next, as the one that binds comes first. Outside metals each face has its own zero, its vacuum level, so a change of binding energy between faces includes that of their potentials, and spectra wouldn't show it as it stands. Members can differ in their site and coverage, and their own records have the known errors."], "members": [{"member": "H2S", "note": "2p3/2 of surface Ni bonded to 6 Al and 4 Ni, and to S of the species; its sort is unchecked against measurements", "r²SCAN": -0.09, "RPBE": -0.11, "PBEsol": -0.11}, {"member": "MeSH", "note": "2p3/2 of surface Ni bonded to 6 Al and 4 Ni, and to S of the species; its sort is unchecked against measurements", "r²SCAN": -0.06, "RPBE": -0.08, "PBEsol": -0.08}, {"member": "EtSH", "note": "2p3/2 of surface Ni bonded to 6 Al and 4 Ni, and to S of the species; its sort is unchecked against measurements", "r²SCAN": -0.04, "RPBE": -0.06, "PBEsol": -0.07}, {"member": "BuSH", "note": "2p3/2 of surface Ni bonded to 6 Al and 4 Ni, and to S of the species; its sort is unchecked against measurements", "r²SCAN": -0.07, "RPBE": -0.09, "PBEsol": -0.09}], "agreement": {"margin": 0.1, "all methods": {"on_each_member's_sign": {"agree": 0, "disagree": 0, "too_close_to_tell": 4}, "on_each_pair's_order": {"agree": 0, "disagree": 0, "too_close_to_tell": 6}}, "RPBE against r²SCAN": {"on_each_member's_sign": {"agree": 0, "disagree": 0, "too_close_to_tell": 4}, "on_each_pair's_order": {"agree": 0, "disagree": 0, "too_close_to_tell": 6}, "mean_difference": -0.02, "mean_absolute_difference_as_percent_of_the_mean_size": null, "mean_absolute_difference_in_changes_between_members_as_percent_of_their_mean_size": null}, "PBEsol against r²SCAN": {"on_each_member's_sign": {"agree": 0, "disagree": 0, "too_close_to_tell": 4}, "on_each_pair's_order": {"agree": 0, "disagree": 0, "too_close_to_tell": 6}, "mean_difference": -0.0225, "mean_absolute_difference_as_percent_of_the_mean_size": null, "mean_absolute_difference_in_changes_between_members_as_percent_of_their_mean_size": null}}}, {"quantity": "C 1s binding energy from the Fermi level, in eV", "methods_and_checks": ["Plane-wave PAW DFT in VASP 6.6.1, as the difference of total energies with and without a core hole, corrected on a surface for the hole's periodic images. Each functional takes the same structure, which r²SCAN+rVV10 in our DFT code relaxed, mostly from a learned potential's proposal. Each element's binding energies are tied to one measured line, so the functionals' agreement on their size shows little, and it's their changes between members that test them. The runs have a frozen core, and on our test molecules r²SCAN's 2p shifts of Al, Si, P and S were on average 6 to 7% larger than all-electron PySCF's, by up to 0.6 eV, and some metals' were off by as large a share or more. A small shift whose initial- and final-state parts nearly cancel can be off by a larger one. A member with unlike atoms of an element gives the sort that its note names. Unless the quantity names an element, that atom can be of another element from one member to the next, as the one that binds comes first. Outside metals each face has its own zero, its vacuum level, so a change of binding energy between faces includes that of their potentials, and spectra wouldn't show it as it stands. Members can differ in their site and coverage, and their own records have the known errors."], "members": [{"member": "MeSH", "note": "1s of C in MeSH, bonded to 3 H and S; its sort is unchecked against measurements", "r²SCAN": 285.27, "RPBE": 285.23, "PBEsol": 285.22}, {"member": "EtSH", "note": "1s of C in EtSH, bonded to 2 H, C and S; its sort is unchecked against measurements", "r²SCAN": 285.36, "RPBE": 285.32, "PBEsol": 285.34}, {"member": "BuSH", "note": "1s of C in BuSH, bonded to 2 H, C and S; its sort is unchecked against measurements", "r²SCAN": 285.24, "RPBE": 285.21, "PBEsol": 285.23}], "agreement": {"margin": 0.1, "all methods": {"on_each_member's_sign": {"agree": 3, "disagree": 0}, "on_each_pair's_order": {"agree": 1, "disagree": 0, "too_close_to_tell": 2}}, "RPBE against r²SCAN": {"on_each_member's_sign": {"agree": 3, "disagree": 0}, "on_each_pair's_order": {"agree": 1, "disagree": 0, "too_close_to_tell": 2}, "mean_difference": -0.0367, "mean_absolute_difference_as_percent_of_the_mean_size": 0.0, "mean_absolute_difference_in_changes_between_members_as_percent_of_their_mean_size": null}, "PBEsol against r²SCAN": {"on_each_member's_sign": {"agree": 3, "disagree": 0}, "on_each_pair's_order": {"agree": 1, "disagree": 0, "too_close_to_tell": 2}, "mean_difference": -0.0267, "mean_absolute_difference_as_percent_of_the_mean_size": 0.0, "mean_absolute_difference_in_changes_between_members_as_percent_of_their_mean_size": null}}}]}